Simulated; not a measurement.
{"formula": "Co4InO8", "space_group": "C2/m", "property": "orbital make-up of the electronic states", "method": {"name": "r²SCAN+U (U = 2.3 eV on Co), with Löwdin's projections of the states", "program": "our DFT code", "known_error": "In our tests on eleven compounds of Cr to Ni, VASP's U, which acts on other orbitals than our DFT code's, gave the d states 1 to 9 points more of the valence edge, in one made the lowest empty state another band's, and moved the d states' centre up by up to 0.4 eV and the anion's p down by up to 0.6 in the five where those were compared, while another choice of orbitals often changes a share by 10 to 60% of itself."}, "notes": ["Our DFT code projects the states on free atoms' orbitals, made orthogonal by Löwdin's method, and our own script averages over energy, so counts and shares are approximate.", "A shell's centre is the mean energy of the middle 80% of its filled states, over all its element's atoms, and its marks are the means around their 10% and 90% points. Its count includes its share of the bonds, so a formally empty shell has one too.", "What a shell has below the lowest energy that is counted, as in the 2s bands of N, O and F, is left out, so its count can be short.", "Energies are from the valence-band top, and states are counted down to −12 eV, or −17 for In 5s. A shell may have gaps between its marks, so its centre is a mean and needn't be a level. Weight in a distant band can pull a mark far out, and the centre too.", "The U lowers the filled states of the shell that it acts on and raises the empty ones, so these figures depend on its size.", "The shares of the highest filled and the lowest empty state are means over any states that are degenerate with them. Those within 0.3 eV can differ, since a flatter band nearby can outweigh that state.", "The rest of the states lies in shells that aren't named, such as most elements' outer s, or in no orbital, as between the atoms. Most metals' empty p shells aren't projected on, so their neighbours' counts and shares take in part of that weight.", "These states are calculated without spin–orbit coupling, which would split In 5p.", "The remaining notes are on the crystal's structure and ground state.", "In our tests on oxides, the gap in r²SCAN with a U missed measured ones by 0.5 eV on average, and was about as often too wide as too narrow.", "r²SCAN+U can choose the wrong magnetic order, or give one to a crystal that really has none.", "With a U, an order of the d orbitals can distort a crystal far more than it really does."], "caution": "The crystal's structure or ground state is in some doubt; see the notes after the results.", "values": {"filled_shells": {"Co 3d": {"electrons_per_atom": 7.1, "centre_eV": -2.74, "lower_mark_eV": -5.8, "upper_mark_eV": -0.7}, "In 5s": {"electrons_per_atom": 0.6, "centre_eV": -5.57, "lower_mark_eV": -7.7, "upper_mark_eV": -1.4}, "In 5p": {"electrons_per_atom": 0.6, "centre_eV": -4.83, "lower_mark_eV": -6.6, "upper_mark_eV": -1.5}, "O 2p": {"electrons_per_atom": 4.9, "centre_eV": -3.57, "lower_mark_eV": -6.1, "upper_mark_eV": -1.0}}, "shares_within_0.3_eV_of_the_valence_band_top_percent": {"Co 3d": 53, "O 2p": 45, "the rest": 1}, "shares_within_0.3_eV_of_the_conduction_band_bottom_percent": {"Co 3d": 76, "O 2p": 22, "the rest": 2}, "shares_of_the_highest_filled_state_percent": {"Co 3d": 54, "O 2p": 44, "the rest": 1}, "shares_of_the_lowest_empty_state_percent": {"Co 3d": 81, "O 2p": 16, "the rest": 3}}, "structure": {"cell": {"a": 9.66, "b": 5.634, "c": 6.086, "beta": 122.88}, "sites": [["Co", "2a", 0, 0, 0], ["Co", "2b", 0, 0.5, 0], ["Co", "4e", 0.25, 0.25, 0], ["In", "2c", 0, 0, 0.5], ["O", "4i", 0.2258, 0, 0.1833], ["O", "4i", 0.2608, 0, 0.8015], ["O", "8j", 0.0164, 0.2423, 0.8014]], "relaxed_in": "r²SCAN+U (U = 2.3 eV on Co)", "starting_structure": "a calculated one from the Alexandria database"}, "ground_state": {"method": "r²SCAN+U", "program": "our DFT code", "energy_above_hull_meV_per_atom": 115, "magnetic_order": "antiferromagnetic"}, "notes_on_the_results": {"notes": ["The remaining notes are on the crystal's structure and ground state.", "The crystal's relaxation began in space group R-3m with 13 atoms in the primitive cell, and didn't keep that symmetry.", "The electrons with a U may settle in several states, and this is the lowest that a search found in this cell."]}, "run_times": {"this_property": ["Our DFT code, r²SCAN+U single point with density of states (26 atoms, 75 k-points, 864-point k-mesh for the density of states, spin-polarised): 4.7 min on 16 vCPUs (AMD EPYC)."]}}